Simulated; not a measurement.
{"formula": "Mn3Cr2Sn(PO4)6", "space_group": "P1", "property": "Bader charges", "method": {"name": "r²SCAN+U (U = 1.7 eV on Mn and 1 eV on Cr), with Bader's analysis of the density", "program": "our DFT code", "known_error": "In our tests on over 100 crystals, our DFT code's and VASP's mean charges of an element differed by 0.01 e in the median, and by about 0.3 e at most, in perchlorates, where our DFT code's match a calculation with all the electrons."}, "notes": ["Sites are numbered by element in the order of the structure's list, and are given only where an element's atoms differ by 0.05 e or more.", "A Bader charge is not an oxidation state: in a salt it's usually smaller, and in an alloy it also counts how the atoms share the space.", "Our own script averages the atoms' charges, and gives any maximum of the density on a bond between two like atoms of a non-metal or metalloid to those atoms.", "The values leave out spin–orbit coupling.", "The remaining notes are on the crystal's structure and ground state.", "In our tests on oxides, the gap in r²SCAN with a U missed measured ones by 0.5 eV on average, and was about as often too wide as too narrow.", "r²SCAN+U can choose the wrong magnetic order, or give one to a crystal that really has none.", "With a U, an order of the d orbitals can distort a crystal far more than it really does."], "caution": "The crystal's structure or ground state is in some doubt; see the notes after the results.", "values": {"mean_charges_e": {"Mn": 1.86, "Cr": 2.0, "Sn": 2.72, "P": 3.89, "O": -1.49}, "charges_of_unlike_sites_e": {"Mn1": 1.65, "Mn2": 1.97, "Mn3": 1.95, "O1": -1.53, "O2": -1.49, "O3": -1.48, "O4": -1.48, "O5": -1.43, "O6": -1.53, "O7": -1.43, "O8": -1.54, "O9": -1.54, "O10": -1.43, "O11": -1.43, "O12": -1.49, "O13": -1.49, "O14": -1.49, "O15": -1.46, "O16": -1.49, "O17": -1.49, "O18": -1.48, "O19": -1.46, "O20": -1.55, "O21": -1.5, "O22": -1.49, "O23": -1.47, "O24": -1.46}, "mean_basin_volumes_Å3": {"Mn": 8.4, "Cr": 8.9, "Sn": 9.8, "P": 2.8, "O": 14.9}}, "structure": {"cell": {"a": 8.224, "b": 8.376, "c": 8.462, "alpha": 61.5, "beta": 62.61, "gamma": 62.3}, "sites": [["Mn", "1a", 0, 0, 0], ["Mn", "1a", 0.1944, 0.2105, 0.2074], ["Mn", "1a", 0.4851, 0.501, 0.4965], ["Cr", "1a", 0.3408, 0.3563, 0.353], ["Cr", "1a", 0.8428, 0.8612, 0.859], ["Sn", "1a", 0.6904, 0.7136, 0.7099], ["P", "1a", 0.0911, 0.8035, 0.4041], ["P", "1a", 0.2862, 0.598, 0.9097], ["P", "1a", 0.3925, 0.1097, 0.7918], ["P", "1a", 0.5844, 0.9063, 0.3002], ["P", "1a", 0.7923, 0.4026, 0.1012], ["P", "1a", 0.889, 0.3078, 0.6008], ["O", "1a", 0.0129, 0.8264, 0.2644], ["O", "1a", 0.0857, 0.752, 0.9198], ["O", "1a", 0.0942, 0.2962, 0.4587], ["O", "1a", 0.1575, 0.9667, 0.3548], ["O", "1a", 0.2509, 0.6007, 0.4242], ["O", "1a", 0.2554, 0.0313, 0.8046], ["O", "1a", 0.2694, 0.4433, 0.1137], ["O", "1a", 0.3423, 0.1729, 0.9506], ["O", "1a", 0.3442, 0.5244, 0.7566], ["O", "1a", 0.4193, 0.2664, 0.5883], ["O", "1a", 0.4264, 0.1095, 0.2859], ["O", "1a", 0.4401, 0.6694, 0.8866], ["O", "1a", 0.5082, 0.7484, 0.3577], ["O", "1a", 0.587, 0.4208, 0.2452], ["O", "1a", 0.6024, 0.9544, 0.7814], ["O", "1a", 0.6526, 0.8772, 0.4558], ["O", "1a", 0.7337, 0.9193, 0.1032], ["O", "1a", 0.7369, 0.3631, 0.5152], ["O", "1a", 0.7802, 0.6124, 0.9483], ["O", "1a", 0.8379, 0.2598, 0.0183], ["O", "1a", 0.8429, 0.4625, 0.6764], ["O", "1a", 0.8951, 0.1076, 0.7524], ["O", "1a", 0.9409, 0.7882, 0.6094], ["O", "1a", 0.9481, 0.3614, 0.1777]], "relaxed_in": "r²SCAN+U (U = 1.7 eV on Mn and 1 eV on Cr)", "starting_structure": "a calculated one from the Alexandria database"}, "ground_state": {"method": "r²SCAN+U", "program": "our DFT code", "energy_above_hull_meV_per_atom": 95, "magnetic_order": "antiferromagnetic"}, "notes_on_the_results": {"notes": ["The remaining notes are on the crystal's structure and ground state.", "The crystal's relaxation began in space group R3 with 36 atoms in the primitive cell, and didn't keep that symmetry."]}, "run_times": {"this_property": ["Our DFT code, r²SCAN+U single point with Bader charges (72 atoms, 105 k-points, spin-polarised): 12 min on 32 vCPUs (AMD EPYC)."]}}